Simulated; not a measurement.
{"series": "Bi adatoms on faces of Au", "what_changes": "the face", "about": "These values are gathered from the members' own records, and the series may have further members that aren't given here. A pair of members is compared in the methods that have both. The methods disagree on it if two put it in opposite orders, each by more than any stated margin, and it's otherwise too close to tell if one is within that margin. Signs are counted likewise. A percentage is null where the mean size is within the margin. Agreement between methods doesn't show that they're right.", "quantities": [{"quantity": "barrier for hopping, in the easiest direction, in eV", "methods_and_checks": ["Plane-wave PAW in the DFT code. Sites and paths were searched on a learned potential that was corrected to each member's first method, and were converged in every semilocal one, while any hybrid's values are single points. A barrier for hopping is the highest saddle on the lowest route that was found from the adatom's lowest site to a copy of it, less that site's energy. On flat faces, mostly of metals, r²SCAN+rVV10's barriers have a median error of 26% against 87 measurements, which misses our mark of 20%."], "members": [{"member": "Au(100)", "r²SCAN+rVV10": 0.839, "PBEsol": 0.863, "RPBE": 0.756}, {"member": "Au(111)", "r²SCAN+rVV10": 0.18, "PBEsol": 0.162, "RPBE": 0.151}], "agreement": {"margin": 0.02, "all methods": {"on_each_member's_sign": {"agree": 2, "disagree": 0}, "on_each_pair's_order": {"agree": 1, "disagree": 0}}, "PBEsol against r²SCAN+rVV10": {"on_each_member's_sign": {"agree": 2, "disagree": 0}, "on_each_pair's_order": {"agree": 1, "disagree": 0}, "mean_difference": 0.003, "mean_absolute_difference_as_percent_of_the_mean_size": 4.1, "mean_absolute_difference_in_changes_between_members_as_percent_of_their_mean_size": 6.4}, "RPBE against r²SCAN+rVV10": {"on_each_member's_sign": {"agree": 2, "disagree": 0}, "on_each_pair's_order": {"agree": 1, "disagree": 0}, "mean_difference": -0.056, "mean_absolute_difference_as_percent_of_the_mean_size": 11.0, "mean_absolute_difference_in_changes_between_members_as_percent_of_their_mean_size": 8.2}}}, {"quantity": "adsorption energy, in eV", "methods_and_checks": ["Plane-wave PAW in the DFT code. Sites and paths were searched on a learned potential that was corrected to each member's first method, and were converged in every semilocal one, while any hybrid's values are single points. An adsorption energy is from the clean slab and the free atom, and is negative where the atom binds. Against 26 measured adsorption energies of metal atoms, nearly all on metals, r²SCAN+rVV10's median error is 26% (0.53 eV; always guessing the measured median gives 15%), and it binds too strongly in 21. That misses our mark of 10%."], "members": [{"member": "Au(100)", "r²SCAN+rVV10": -3.466, "PBEsol": -3.848, "RPBE": -2.793}, {"member": "Au(111)", "r²SCAN+rVV10": -3.014, "PBEsol": -3.346, "RPBE": -2.414}], "agreement": {"margin": 0.02, "all methods": {"on_each_member's_sign": {"agree": 2, "disagree": 0}, "on_each_pair's_order": {"agree": 1, "disagree": 0}}, "PBEsol against r²SCAN+rVV10": {"on_each_member's_sign": {"agree": 2, "disagree": 0}, "on_each_pair's_order": {"agree": 1, "disagree": 0}, "mean_difference": -0.357, "mean_absolute_difference_as_percent_of_the_mean_size": 11.0, "mean_absolute_difference_in_changes_between_members_as_percent_of_their_mean_size": 11.1}, "RPBE against r²SCAN+rVV10": {"on_each_member's_sign": {"agree": 2, "disagree": 0}, "on_each_pair's_order": {"agree": 1, "disagree": 0}, "mean_difference": 0.636, "mean_absolute_difference_as_percent_of_the_mean_size": 19.6, "mean_absolute_difference_in_changes_between_members_as_percent_of_their_mean_size": 16.2}}}]}